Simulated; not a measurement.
{"formula": "V4GeSiN2", "space_group": "P-6m2", "property": "magnetic ordering temperature, exchange couplings and magnons", "method": {"name": "r²SCAN linear response, with a classical Monte Carlo", "program": "The DFT code and UppASD 6.0.2"}, "notes": ["The spins are turned slightly, with all the electrons free to relax, and the energy is mapped on E = −Σ J e·e over pairs of unit vectors, so a positive J favours parallel spins.", "The Curie–Weiss temperature is much rougher than an ordering temperature, and can have the wrong sign where couplings compete.", "A coupling's neighbours are the number of such pairs that an atom of its first site has, on average.", "An element's sites are numbered as they come in the structure.", "The remaining notes are on the crystal's structure and ground state.", "r²SCAN can give a metal moments that are too large, or that the real one lacks, and can choose the wrong order."], "caution": "Some of these results are doubtful; see the notes after them.", "structure": {"cell": {"a": 2.963, "c": 12.178}, "sites": [["V", "2g", 0, 0, 0.3406], ["V", "2h", "1/3", "2/3", 0.1663], ["Ge", "1a", 0, 0, 0], ["Si", "1d", "1/3", "2/3", 0.5], ["N", "2i", "2/3", "1/3", 0.2523]], "relaxed_in": "r²SCAN", "starting_structure": "a calculated one from the Open Quantum Materials Database"}, "values": {"curie_temperature_K": 258, "mean_field_temperature_K": 481, "curie_weiss_temperature_K": -451, "model_keeps_the_order": true, "magnon_bandwidth_meV": 372, "mean_spins_with_what_they_induce_μB": {"V1": 1.02, "V2": 1.13}, "chief_couplings": [{"pair": "V1–V2", "distance_Å": 2.73, "neighbours": 3, "spins": "opposed", "J_meV": -31.3}, {"pair": "V1–V2", "distance_Å": 4.03, "neighbours": 3, "spins": "opposed", "J_meV": -6.4}, {"pair": "V1–V1", "distance_Å": 2.96, "neighbours": 6, "spins": "parallel", "J_meV": -5.1}, {"pair": "V1–V1", "distance_Å": 3.88, "neighbours": 1, "spins": "parallel", "J_meV": 50.3}, {"pair": "V2–V2", "distance_Å": 2.96, "neighbours": 6, "spins": "parallel", "J_meV": -4.4}, {"pair": "V2–V2", "distance_Å": 4.05, "neighbours": 1, "spins": "parallel", "J_meV": 58.8}]}, "ground_state": {"method": "r²SCAN", "program": "dft", "energy_above_hull_meV_per_atom": 111, "magnetic_order": "ferrimagnetic"}, "notes_on_the_results": {"notes": ["In this calculation it is a metal.", "All of one atom's couplings add up to: V1 +122, V2 +126 meV. In such a sum each counts as positive where it favours this order. The model fades them out between 12 and 24 Å, and each sum is of the faded ones, though the chief couplings are given whole. In the model, parallel spins lie 121 meV per spin above this order, with the structure held.", "In the model this order is stable against every small turn, so no spiral, canting or other order lies lower.", "Moments this small change their size as they turn, which the model leaves out, so the temperatures may be wrong by a factor of two or more. Couplings that oppose this order cancel 51% of those that favour it. The Monte Carlo's figure is sensitive to errors in that share. In a ferrimagnet the Curie–Weiss temperature describes only the susceptibility far above the transition, and says little about the transition itself.", "The magnons are from linear spin-wave theory without anisotropy, and the long waves' energy doesn't go as the square of their wavevector, so no stiffness is given for them. The higher magnons would be broadened by the electrons' spin flips. The model holds these small moments at a fixed size, so its magnons may be far off.", "The response is on a k-mesh of 1,156 points, with a smearing of 0.1 eV.", "A metal's distant couplings converge slowly. In our test on 142 metals of up to 16 atoms, by the force theorem, a k-mesh 1.5 times as fine, with the couplings faded out by 36 Å, changed the mean-field temperature by a median 1%. It changed those stiffnesses and magnon speeds that we would give as values by a median 3%, and one in ten by over 14%, and it reversed the order's stability against small turns in 9 of the metals."]}, "run_times": {"this_property": ["r²SCAN single point (8 atoms, 243 k-points, spin-polarised, light settings): 10 s on 4 vCPUs (AMD EPYC).", "r²SCAN single point with exchange couplings (8 atoms, 1,156 k-points, spin-polarised): 26 min on 8 vCPUs (Intel Xeon).", "UppASD, classical Heisenberg Monte Carlo temperature scan with the model's ground state and spin waves (4 spins and 4,932 couplings per cell, supercells of some thousands of spins): 8.2 min on 4 vCPUs (AMD EPYC).", "Together these used 4.0 vCPU-hours."]}}